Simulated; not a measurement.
{"property": "how strain changes a point defect's energies", "host": "rock-salt ZrN", "formula": "ZrN", "defect": "Mo on a site of Zr", "symbol": "Mo_Zr", "method": "Plane-wave PAW DFT, in a supercell of 128 sites with 6×6×6 k-points, Methfessel–Paxton smearing of 0.2 eV and the defect's own symmetry, at 0 K and without vibrations, dispersion or spin–orbit coupling. It started on that site and was rattled and relaxed, and no other site was searched. PBEsol relaxed the atoms to 0.005 eV/Å without strain, and to 0.01 at each strain of the series. r²SCAN and RPBE each moved the atoms again, without strain. Each method has its own lattice and elastic constants, and its cutoff's middle is 510 eV in PBEsol, 570 eV in r²SCAN and 510 eV in RPBE. Each relaxed cell was searched for lower electronic states of that symmetry. A strained one starts from the unstrained structure and magnetic order, so another form may come lower under strain. Dipoles come from the stress less the perfect supercell's, averaged over the defect's own symmetry.", "known_error": "On about 4×4×4 k-points the main method (PBEsol, or RPBE in Fe, Co and Ni) missed 63 measured volumes of solutes and vacancies in elemental metals by just over 25% of their mean size on average, with every clear sign right, which narrowly fails a mark that was set beforehand. It was worst in iron and for both vacancies that were checked, whose contractions came out about twice the measured ones. No compound was checked. The series' departures from straight lines depend on the k-mesh, and are unsure.", "definitions": "Strain and stress are positive in tension. The conventional cell's a lies along x and its b in the plane of x and y, and tensors are listed as xx, yy, zz, yz, xz and xy. The elastic dipole is minus the formation energy's slope in the strain, with the atoms' chemical potentials fixed. The relaxation volume is that energy's slope in the pressure, where 1 Å³ is 6.24 meV/GPa. It's the crystal's change of volume at a fixed number of sites. An atom's listed neighbours are only its nearest, and may leave out bonds that are over about a tenth longer. Under biaxial strain the crystal is a film on the named plane with a free face, and under uniaxial stress a bar along the named direction with free sides, both by linear elasticity.", "notes": [], "host_crystal": {"space_group": "Fm-3m", "a_b_c_Å": {"PBEsol": [4.552, 4.552, 4.552], "r²SCAN": [4.586, 4.586, 4.586], "RPBE": [4.619, 4.619, 4.619]}, "volume_per_atom_Å3": {"PBEsol": 11.79, "r²SCAN": 12.06, "RPBE": 12.32}, "bulk_modulus_GPa": {"PBEsol": 269, "r²SCAN": 262, "RPBE": 237}, "elastic_constants_in_PBEsol_GPa": {"C11": 582, "C12": 112, "C44": 124}}, "structure_in_PBEsol": {"point_group_within_0.04_Å": "m-3m", "in_words": "One Mo has 6 N at 2.28 Å, and lies on a site of Zr, which in the perfect crystal has 6 neighbours at a mean 2.28 Å.", "nearest_atoms_Å": ["Mo 0.00 0.00 0.00", "N 2.28 0.00 0.00", "N 0.00 0.00 -2.28", "N 0.00 0.00 2.28", "N 0.00 -2.28 0.00", "N 0.00 2.28 0.00", "N -2.28 0.00 0.00"]}, "Bader_charges_and_volumes_in_PBEsol": "Mo +1.15 e and 13.5 Å³; the perfect host's N -1.87 e and 12.0 Å³; the perfect host's Zr +1.87 e and 11.6 Å³", "elastic_dipole_eV": {"PBEsol": [-6.7, -6.7, -6.7, 0.0, 0.0, 0.0], "r²SCAN": [-6.2, -6.2, -6.2, 0.0, 0.0, 0.0], "RPBE": [-5.8, -5.8, -5.8, 0.0, 0.0, 0.0]}, "relaxation_volume_Å3": {"PBEsol": -4.0, "r²SCAN": -3.8, "RPBE": -3.9}, "slopes_of_the_formation_energy": {"meV_per_%_of_biaxial_strain": {"(0 0 1)": {"PBEsol": 108, "r²SCAN": 97, "RPBE": 91}}, "meV_per_%_of_strain_under_uniaxial_stress": {"[1 0 0]": {"PBEsol": 45, "r²SCAN": 40, "RPBE": 37}}}, "agreement_of_the_methods": "Each of the defect's volumes and slopes has 3 methods. Of the 3 that aren't close to zero, they agree on every sign, and their range is a median 16% of the largest size.", "series_in_PBEsol": {"hydrostatic_pressure": {"volume_change_%": [-1.5, 0.0, 1.5], "pressure_GPa": [4.17, 0.0, -3.89], "defect": {"change_in_formation_energy_meV": [-103, 0, 99], "mean_distance_from_Mo_to_its_6_nearest_N_Å": [2.269, 2.282, 2.295]}}, "biaxial_strain_on_(0 0 1)": {"strain_%": [-2.0, -1.0, 0.0, 1.0, 2.0], "stress_GPa": [-14.84, -6.95, 0.0, 6.1, 11.43], "volume_change_per_unit_strain": 1.61, "defect": {"change_in_formation_energy_meV": [-238, -114, 0, 104, 202], "mean_distance_from_Mo_to_its_6_nearest_N_Å": [2.254, 2.268, 2.282, 2.296, 2.309]}}, "uniaxial_stress_along_[1 0 0]": {"strain_%": [-1.0, 0.0, 1.0], "stress_GPa": [-5.77, 0.0, 5.15], "volume_change_per_unit_strain": 0.68, "defect": {"change_in_formation_energy_meV": [-48, 0, 43], "mean_distance_from_Mo_to_its_6_nearest_N_Å": [2.276, 2.282, 2.288]}}}, "run_times": ["PBEsol relaxation, in the DFT code (128 atoms): 65 s on 32 vCPUs (Intel Xeon).", "PBEsol relaxation and search for lower states of the perfect supercell, in the DFT code (128 atoms): 114 s on 32 vCPUs (Intel Xeon).", "PBEsol relaxation and search for lower states, in the DFT code (128 atoms): 575 s on 32 vCPUs (Intel Xeon).", "PBEsol relaxations and searches for lower states under strain of the perfect supercell, in the DFT code, 3 runs (128 atoms): 236 to 870 s each on 32 vCPUs (AMD EPYC, Intel Xeon).", "PBEsol relaxations and searches for lower states under strain, in the DFT code, 3 runs (128 atoms): 388 to 1,219 s each on 32 vCPUs (AMD EPYC).", "r²SCAN relaxation and search for lower states of the perfect supercell, in the DFT code (128 atoms): 167 s on 32 vCPUs (Intel Xeon).", "r²SCAN relaxation and search for lower states, in the DFT code (128 atoms): 380 s on 32 vCPUs (AMD EPYC).", "RPBE relaxation and search for lower states of the perfect supercell, in the DFT code (128 atoms): 165 s on 32 vCPUs (Intel Xeon).", "RPBE relaxation and search for lower states, in the DFT code (128 atoms): 593 s on 32 vCPUs (Intel Xeon)."]}